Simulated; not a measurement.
{"formula": "TiFe", "space_group": "Pm-3m", "property": "the elastic constants, and the bulk, shear and Young's moduli", "method": {"name": "small strains, starting from the crystal as relaxed in revPBE+D3", "program": "our DFT code", "run_in": "revPBE+D3", "as_run": ["Our DFT code strained the relaxed crystal, in revPBE+D3."], "in_general": "The cell is strained slightly along each independent direction, its atoms are relaxed, and the elastic constants are read from the stresses, in the ground state's own method and magnetic order. The moduli are Hill's means for a dense polycrystal at 0 K. They say how a perfect crystal gives at first, and nothing of when it yields or breaks. Our DFT code, VASP or ABINIT gives the forces and stresses, and our own scripts fit the constants to them. Outside our DFT code they also relax the atoms, and they correct VASP's stress for its cutoff."}, "notes": ["Our DFT code strained the relaxed crystal, in revPBE+D3."], "values": {"bulk_modulus_in_GPa": 213, "shear_modulus_in_GPa": 114, "Young's_modulus_in_GPa": 291}, "structure": {"cell": {"a": 2.905}, "sites": [["Ti", "1a", 0, 0, 0], ["Fe", "1b", 0.5, 0.5, 0.5]], "relaxed_in": "revPBE+D3", "starting_structure": "a measured one from the Crystallography Open Database"}, "notes_on_the_results": {"notes": ["Elastic constants in GPa (atoms relaxed under strains of about 2%): C₁₁ = 427, C₁₂ = 106, C₄₄ = 90.9.", "A polycrystal, by Hill's mean: bulk modulus 213 GPa, shear modulus 114 GPa, Young's modulus 291 GPa, Poisson's ratio 0.27."]}, "run_times": {"this_calculation": ["Our DFT code, revPBE+D3 relaxation in a fixed cell for the elastic constants, 2 runs (2 atoms, 28×28×28 k-mesh, 1 step): 7 s each on 16 vCPUs (AMD EPYC)."]}}